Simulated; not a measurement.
{"formula": "AgSeO4", "space_group": "C2/c", "property": "magnetic ground state among collinear orders", "method": {"name": "r²SCAN", "program": "dft", "known_error": "On insulators without a U in our tests, it told rightly whether a magnet has a net moment or is an antiferromagnet in 124 of 135, missed measured ordered moments by 0.4 μB on average, and gave an order to 9 of 22 that really have none. Its competing phases and elements may have used one too. Put on one zero, their energies agreed within 0.13 meV per atom in nine of ten, but about one magnetic run in fifty ended in another state."}, "notes": ["The moments are spins alone, and a site's is that within a sphere whose radius is about 0.4 of its atom's shortest bond.", "A label such as O1 counts that element's sites, in the structure's order."], "caution": "Some of these results are doubtful; see the notes after them.", "structure": {"cell": {"a": 8.368, "b": 5.424, "c": 8.228, "beta": 95.35}, "sites": [["Ag", "4c", 0.25, 0.25, 0], ["Se", "4e", 0, 0.0831, 0.25], ["O", "8f", 0.0139, 0.2545, 0.0853], ["O", "8f", 0.1657, 0.0849, 0.7722]], "relaxed_in": "r²SCAN", "starting_structure": "a calculated one, made by putting other elements into a structure from the Materials Project or the Crystallography Open Database and relaxing it with the learned potential PET-OMat"}, "values": {"magnetic_order": "ferromagnetic", "kind_of_order_is_decided_in_this_method": true, "net_moment_μB_per_formula_unit": 1.0, "magnetisation_T": 0.13, "site_moments_μB": {"Ag": 0.49, "O1": 0.12, "O2": 0.1}, "list_of_orders": [{"order": "parallel spins", "energy_meV_per_magnetic_atom": 0}, {"order": "spins opposed in half of the Ag–Ag pairs at 4.93 Å, none at 4.99 Å and half at 5.59 Å", "energy_meV_per_magnetic_atom": 3.0}, {"order": "spins opposed in half of the Ag–Ag pairs at 4.93 Å, half at 4.99 Å and all at 5.59 Å", "energy_meV_per_magnetic_atom": 4.1}, {"order": "spins opposed in none of the Ag–Ag pairs at 4.93 Å, all at 4.99 Å and all at 5.59 Å", "energy_meV_per_magnetic_atom": 5.1}, {"order": "spins opposed in all of the Ag–Ag pairs at 4.93 Å, none at 4.99 Å and all at 5.59 Å", "energy_meV_per_magnetic_atom": 6.6}]}, "ground_state": {"method": "r²SCAN", "program": "dft", "energy_above_hull_meV_per_atom": 19}, "notes_on_the_results": {"notes": ["By their coarse meshes of k-points, the list's energies can be several meV off.", "The crystal's relaxation moved far from the starting structure.", "This is the lowest state found from 14 collinear starts. The list's distances and energies, per Ag, are from rougher runs with fewer k-points, on the structure relaxed from parallel spins. With the full k-points, and relaxed only where that promised a gain, the best other state of short period lies 4.1 meV per Ag higher. An order that turns over less often, as with two layers up and two down, lies closer to parallel spins, at +3.0 meV per Ag with the full k-points, but isn't counted as the best other state. The list leaves out further states, from +5.9 up.", "Without a U, the gap in r²SCAN of a compound with moments on an open d shell can be several times too narrow."]}}